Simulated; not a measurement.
{"formula": "LiGeSbO5", "space_group": "C2/c", "property": "refractive index and optical absorption", "method": {"name": "r²SCAN by independent particles, moved to HSE06's gap, without excitons, local fields, phonons or spin–orbit coupling", "program": "dft", "known_error": "In our tests on 54 crystals with direct gaps over 1.2 eV, it missed the refractive index measured below the gap by 3% on average, while Abbe numbers were about a quarter too high, and absorption near the edge was often only half the measured."}, "notes": ["If p, d or f levels of Sb form a band edge, spin–orbit coupling mixes them, which can brighten a weak or forbidden transition, though not one that parity forbids, and can shrink the spread between polarisations.", "The remaining notes are on the crystal's structure and ground state.", "The gap in r²SCAN is typically 20 to 30% too narrow, by our tests."], "structure": {"cell": {"a": 6.359, "b": 8.893, "c": 7.223, "beta": 113.95}, "sites": [["Li", "4e", 0, 0.3089, 0.25], ["Ge", "4e", 0, 0.6926, 0.25], ["Sb", "4a", 0, 0, 0], ["O", "4e", 0, 0.0875, 0.25], ["O", "8f", 0.1389, 0.1929, 0.6347], ["O", "8f", 0.187, 0.4256, 0.9367]], "relaxed_in": "r²SCAN", "starting_structure": "a calculated one from the Alexandria database"}, "values": {"refractive_index_at_long_wavelengths": 1.79, "electronic_permittivity": 3.22, "refractive_index_at_589_nm": 1.82, "refractive_index_at_589_nm_by_polarisation": {"nearly perpendicular to the bc plane": 1.81, "along b": 1.82, "at 9° from c": 1.83}, "birefringence_at_long_wavelengths": 0.019, "birefringence_at_589_nm": 0.02, "abbe_number": 43, "onset_of_direct_absorption_at_1_per_μm_eV": 4.91, "onset_above_band_gap_eV": 0.52, "onset_of_direct_absorption_at_10_per_μm_eV": 5.45, "direct_absorption_at_589_nm_per_μm": 0, "efficiency_of_an_ideal_solar_cell_0.5_μm_thick_by_direct_absorption_percent": 0.0}, "ground_state": {"method": "r²SCAN", "program": "dft", "energy_above_hull_meV_per_atom": 24, "magnetic_order": "none"}, "notes_on_the_results": {"notes": ["Every transition is moved up by 1.12 eV, which makes the least direct gap 4.39 eV, as in HSE06. That is also its band gap.", "The transition across r²SCAN's least direct gap, at Γ, is forbidden or nearly so: its Kane energy 2|p|²/m is under 0.01 eV. The first transition at that point whose mean Kane energy is 1 eV or more lies 0.49 eV higher.", "Direct absorption that is under 1 per μm, but can still matter in a thick piece, begins at the least direct gap of 4.39 eV.", "Some polarisation reaches 1 per μm at 4.86 eV, and at 5.14 eV all of them do, a spread of 0.28 eV. The first polarisation lies at 4° from a and the last along b, 90° apart.", "Up to 11 eV, the mean ε₂, smoothed by 0.1 eV, has a peak of 2.4 at 8.6 eV.", "The onsets share the error of HSE06's gap. In our tests on crystals other than halides to which it gave 4 to 6 eV, HSE06 missed 14 measured band gaps by 0.4 eV on average, nearly always too narrow, and 28 edges of absorption by as much, either way."]}, "run_times": {"this_property": ["HSE06 single point with band energies (16 atoms, 30 k-points, bands at 5 k-points): 8 s on 16 vCPUs (AMD EPYC).", "r²SCAN single point with independent-particle optics (16 atoms, 100 k-points, 106 bands, k·p interpolation between the k-points): 84 s on 4 vCPUs (Intel Xeon).", "r²SCAN single point with independent-particle optics (16 atoms, 100 k-points, 1 k-point for the optics, 25 empty bands): 33 s on 4 vCPUs (Intel Xeon).", "Together these used 9.9 vCPU-minutes."]}}